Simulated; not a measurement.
{"formula": "AgInS2", "space_group": "I-42d", "property": "point defect", "of": {"defect": "Fe on In's site"}, "method": {"name": "r²SCAN supercell at one k-point, searched from several starting structures in PBEsol, corrected for its size, and set against HSE06's band edges, with the energies of the states that are stable or nearly so from a larger supercell of 96 atoms", "program": "VASP 6.6.1, with our DFT code for the band edges and the permittivity, and pydefect 0.10.1 for the correction", "known_error": "Twenty-nine levels of Ti to Cu, nearly all in tetrahedral semiconductors, were 0.2 eV from measured ones on average, but both in gaps of over 3.5 eV were 0.8 too high; formation energies were 0.5 eV off for Schottky and Frenkel pairs, nearly all in halides, and a like calculation of neutral oxygen vacancies was 0.8 eV off; those tests had no larger supercell."}, "notes": ["Charges from +3 to −3 were calculated, in a supercell of 48 atoms whose images lie 10.9 Å apart. There, at one mean-value k-point, away from Γ, VASP relaxed 34 defect structures with PBEsol, and then, with r²SCAN, the best at each charge that the defect held. A relaxation stops, often at its first step in the second functional, once it is predicted to gain under 4 meV more in the first or 8 meV in the second, and that gain is counted. One that runs out of steps may have up to 50 meV left. The size correction (after Kumagai and Oba) uses a static permittivity of 9.5 to 10.1 by axis.", "Where Fe has a partly filled d or f shell, its levels are less sure, since r²SCAN misplaces such a shell.", "The remaining notes are on the crystal's structure and ground state.", "r²SCAN puts Cu's and Ag's filled d levels too high, so such a compound's gap is typically 0.6 to 1.1 eV too narrow, and can close."], "caution": "Some of these results are doubtful; see the notes after them.", "structure": {"cell": {"a": 5.897, "c": 11.328}, "sites": [["Ag", "4a", 0, 0, 0], ["In", "4b", 0, 0, 0.5], ["S", "8d", 0.2618, 0.25, 0.125]], "relaxed_in": "r²SCAN", "starting_structure": "a measured one from the Crystallography Open Database"}, "values": {"host_band_gap_eV": 1.47, "stable_charges": [0, -1], "transition_levels": [{"charges": "0/-1", "above_valence_band_eV": 1.39, "below_conduction_band_eV": 0.08}], "formation_energy_with_fermi_level_at_valence_band_top_eV": {"+1": 0.51, "0": 0.32, "-1": 1.7}, "formation_energy_with_fermi_level_in_mid_gap_eV": 0.32, "growth_for_these_energies": {"favours_the_defect": "most", "chemical_potentials_from_elements_at_0_K_eV": {"Fe": -1.58, "In": -2.12}, "in_equilibrium_with": ["solid AgFeS₂ from the Materials Project"]}, "unpaired_electrons": {"0": 5, "-1": 4}}, "ground_state": {"method": "r²SCAN", "program": "our DFT code", "energy_above_hull_meV_per_atom": 0, "magnetic_order": "none"}, "notes_on_the_results": {"notes": ["Aligned by the mean electrostatic potential, HSE06's valence-band top lies 0.47 eV below r²SCAN's, and its conduction-band bottom 0.18 eV above r²SCAN's, whose gap is 0.81 eV with the supercell's settings. Unless it is said below, a deep level stays put while those edges move, so its depth changes by that edge's shift.", "With r²SCAN, VASP also relaxed the states that are stable or nearly so in a larger supercell, of 96 atoms whose images lie 13.7 Å apart, and corrected them likewise. That changed their energies by −0.08 eV at +1, 0.00 eV at 0 and −0.02 eV at −1. The results include those changes, while the structures and any other state's energy are the first cell's. Counting from the valence-band top, the first cell alone gave (0/−1) at 1.41 eV.", "No positive state was found to be stable in the gap (though the crossing (+1/0) lies only 0.20 eV inside the valence band).", "At a charge of −1, with four unpaired electrons and 92% of the atoms' spin on one Fe, it has 4 S at 2.31 Å, where In had 4 S at 2.48 Å. At a charge of 0, with five unpaired electrons and 82% of the atoms' spin on one Fe, it has 4 S at 2.29 Å, where In had 4 S at 2.48 Å.", "These numbers aren't settled, and are only for information. With the Fermi level at the valence-band top, the formation energy came out at 2.28 eV at a charge of +2.", "With the Fermi level at the valence-band top, the formation energy is 2.61 eV at a charge of +3 and 9.26 eV at −3. By these runs those charges are never stable, and in a larger cell the defect may not keep them.", "At a charge of +1, where it isn't stable, the last carriers may be the band's own, which only so small a cell holds near the defect. The level (0/−1) lies inside r²SCAN's own conduction band, and would leave the gap if it moved with that edge to HSE06's. The level (0/−1) lies so near the conduction-band bottom that the charge −1 may not be stable. Only the nearest neighbours are listed, so longer bonds may be left out."]}, "run_times": {"this_property": ["Our DFT code, r²SCAN single point (8 atoms, 75 k-points): 8 s on 4 vCPUs (Intel Xeon).", "Our DFT code, HSE06 single point with band energies (8 atoms, 75 k-points, bands at 2 k-points): 42 s on 16 vCPUs (AMD EPYC).", "Our DFT code, r²SCAN single point with band energies (8 atoms, 5×5×5 k-mesh, bands at 4 k-points): 10 s on 4 vCPUs (AMD EPYC).", "Our DFT code, r²SCAN DFPT Γ-point phonons, permittivity and Born charges with their ground state (8 atoms, 147 k-points, further k-points of its own for the field's response): 46 s on 16 vCPUs (Intel Xeon).", "pydefect, finite-size charge corrections, 42 runs: 1 to 4 s each on 4 vCPUs, summing to 95 s.", "Its runs, timed or not, include those on the perfect crystal, and any on an element, but not those behind its hull of competing phases."]}}